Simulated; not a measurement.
{"formula": "LiBeInBr4", "space_group": "P2_1/m", "property": "orbital make-up of the electronic states", "method": {"name": "r²SCAN+rVV10, with Löwdin's projections of the states", "program": "our DFT code", "known_error": "In our tests on 61 crystals, our DFT code and VASP agreed within 0.05 eV on a centre and 1 point on a share nine times in ten, but another choice of orbitals often changes a share by 10 to 60% of itself, and typically moves a centre by 0.1 eV, or by 0.3 for an early metal's d and 0.7 for a metal's p."}, "notes": ["Our DFT code projects the states on free atoms' orbitals, made orthogonal by Löwdin's method, and our own script averages over energy, so counts and shares are approximate.", "A shell's centre is the mean energy of the middle 80% of its filled states, over all its element's atoms, and its marks are the means around their 10% and 90% points. Its count includes its share of the bonds, so a formally empty shell has one too.", "Energies are from the valence-band top, and states are counted down to −17 eV. A shell may have gaps between its marks, so its centre is a mean and needn't be a level. Weight in a distant band can pull a mark far out, and the centre too.", "The shares of the highest filled and the lowest empty state are means over any states that are degenerate with them. Those within 0.3 eV can differ, since a flatter band nearby can outweigh that state.", "The rest of the states lies in shells that aren't named, such as most elements' outer s, or in no orbital, as between the atoms. Most metals' empty p shells aren't projected on, so their neighbours' counts and shares take in part of that weight.", "These states are calculated without spin–orbit coupling, which would split Br 4p and In 5p.", "The remaining notes are on the crystal's structure and ground state.", "The gap of a halide in r²SCAN+rVV10 is typically 25 to 35% too narrow, by our tests."], "caution": "The crystal's structure or ground state is in some doubt; see the notes after the results.", "values": {"filled_shells": {"In 5s": {"electrons_per_atom": 1.9, "centre_eV": -2.11, "lower_mark_eV": -4.5, "upper_mark_eV": -0.3}, "In 5p": {"electrons_per_atom": 0.7, "centre_eV": null, "lower_mark_eV": null, "upper_mark_eV": -1.4}, "Br 4p": {"electrons_per_atom": 5.4, "centre_eV": -2.21, "lower_mark_eV": -4.1, "upper_mark_eV": -0.9}}, "shares_within_0.3_eV_of_the_valence_band_top_percent": {"Br 4p": 57, "In 5s": 40, "In 5p": 1, "the rest": 2}, "shares_within_0.3_eV_of_the_conduction_band_bottom_percent": {"In 5p": 76, "Br 4p": 7, "the rest": 17}, "shares_of_the_highest_filled_state_percent": {"Br 4p": 60, "In 5s": 38, "the rest": 2}, "shares_of_the_lowest_empty_state_percent": {"In 5p": 74, "Br 4p": 6, "the rest": 21}}, "structure": {"cell": {"a": 6.213, "b": 7.197, "c": 8.752, "beta": 107.89}, "sites": [["Li", "2e", 0.2233, 0.25, 0.3835], ["Be", "2e", 0.6923, 0.25, 0.3129], ["In", "2e", 0.2703, 0.25, 0.9196], ["Br", "2e", 0.8606, 0.25, 0.1246], ["Br", "2e", 0.9487, 0.25, 0.5462], ["Br", "4f", 0.468, 0.0083, 0.2788]], "relaxed_in": "r²SCAN+rVV10", "starting_structure": "a calculated one from the Alexandria database"}, "ground_state": {"method": "r²SCAN+rVV10", "program": "our DFT code", "energy_above_hull_meV_per_atom": 34, "magnetic_order": "none"}, "notes_on_the_results": {"notes": ["Part of In 5p lies far down, among the s bands, which pull its lower mark down to −14.6 eV, and can pull its centre too, which comes out at −4.25 eV, so neither is given as a value.", "The remaining notes are on the crystal's structure and ground state.", "The crystal's relaxation moved far from the starting structure."]}, "run_times": {"this_property": ["Our DFT code, r²SCAN+rVV10 single point with density of states (14 atoms, 60 k-points, 560-point k-mesh for the density of states): 35 s on 16 vCPUs (Intel Xeon)."]}}